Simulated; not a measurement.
{"formula": "NiMoO4", "space_group": "P2/c", "property": "vacancy", "of": {"defect": "Mo vacancy", "charge": 0}, "method": {"name": "r²SCAN+U (U = 2.4 eV on Ni and 2.7 eV on Mo) supercell, relaxed in a fixed cell", "program": "dft"}, "notes": ["It is in an antiferromagnetic supercell of 96 atoms that repeats every 10.8 Å.", "With a U, the energy of elemental Mo has a shift that is fitted to measured formation enthalpies.", "In the compound the chemical potential of Mo is at most its element's, and wherever it is lower, the vacancy costs less by as much.", "Only the neutral defect was calculated, though in a crystal with a gap a charged one may cost less.", "The remaining notes are on the crystal's structure and ground state.", "In our tests on oxides of divalent Mn or Ni, the gap in r²SCAN with a U was mostly too narrow, by up to 1.8 eV.", "r²SCAN+U can choose the wrong magnetic order, or give one to a crystal that really has none."], "values": {"formation_energy_with_its_atom_put_in_its_element_eV": 11.53, "element_as": "Mo's fitted energy", "change_of_net_moment_muB": 0.0}, "structure": {"cell": {"a": 4.603, "b": 5.687, "c": 4.871, "beta": 90.77}, "sites": [["Ni", "2e", 0, 0.1611, 0.25], ["Mo", "2f", 0.5, 0.6862, 0.25], ["O", "4g", 0.2425, 0.122, 0.9056], ["O", "4g", 0.2798, 0.3922, 0.4341]], "relaxed_in": "r²SCAN+U (U = 2.4 eV on Ni and 2.7 eV on Mo)", "starting_structure": "a calculated one from the Materials Project"}, "ground_state": {"method": "r²SCAN+U", "program": "dft", "energy_above_hull_meV_per_atom": 0, "magnetic_order": "antiferromagnetic"}, "notes_on_the_results": {"notes": ["Relaxing moves the nearest atoms: 4 O by between 1.09 Å inwards and 0.19 Å outwards. That counts only the distance from the site, and the whole move is up to 1.89 Å. The distances that shorten by 0.4 Å or more, to under 3.6 Å, are 1 Mo–O from 2.16 to 1.74 Å, 2 O–O from 2.81 to 1.35 Å, 1 Mo–O from 3.80 to 3.33 Å, 1 Ni–O from 3.86 to 2.89 Å, 1 Mo–O from 4.69 to 3.41 Å, 1 Ni–O from 3.92 to 2.99 Å and 4 more, which may include new bonds.", "The crystal's gap in r²SCAN+U is 2.46 eV, and the vacancy leaves 2.0 empty states in it, about 1.5 eV above the valence band.", "If Mo's charge in the crystal is +6, as was assumed, its vacancy leaves six holes. A U can hold them on single atoms, so relaxations were started with them on chosen atoms, and with none chosen. In the lowest, no single atom with a U takes up much of them. Of the three starts, two ended in that state. The start on 2 Ni at 3.4 Å, 3 Ni at 3.5 Å and 1 Ni at 5.9 Å ended with them on no single atom with a U, 0.18 eV higher, and with a net moment of 2.0 μB in the cell against the lowest's 0.0. No start put a lone hole on a single anion. Other placements may be lower.", "A learned potential (PET-OMat) gave DFT its first guess. It also pushed the atoms around this vacancy to look for other minima, and found eight low ones, of which DFT took the four lowest. One of those led DFT to the form that counts. Such a search can miss a still lower one. Three further starting structures for DFT had a new bond or two between the vacancy's anions. Those gave no clearly lower form. Also relaxed: the same site from another pushed guess, 0.06 eV higher (its largest move is O's 1.77 Å and its shortest new contact is O–O at 1.32 Å); the same site from another pushed guess, 0.42 eV higher (its largest move is O's 1.81 Å and its shortest new contact is O–O at 1.34 Å); the same site from another pushed guess, 0.62 eV higher (its largest move is O's 1.71 Å, its shortest new contact is O–O at 1.39 Å and its highest filled level lies about 1.0 eV above the valence band); the same site from a starting structure with bonded anions, 2.56 eV higher; the same site from a starting structure with bonded anions, 2.68 eV higher; the same site from a starting structure with bonded anions, 3.37 eV higher."]}, "run_times": {"this_property": ["The learned potential PET-OMat, relaxations of a supercell with a vacancy (95 atoms, 1 defect position): 1.8 min on 16 vCPUs (Intel Xeon).", "r²SCAN+U relaxation in a fixed cell, 24 runs (9 k-points, spin-polarised): from 2.3 min (96 atoms, 6 steps) to 11 min (95 atoms, 16 steps) on 16 vCPUs (AMD EPYC), summing to 2.4 h.", "r²SCAN+U single point (24 atoms, 36 k-points, spin-polarised): 26 s on 4 vCPUs (AMD EPYC).", "r²SCAN+U single point, 3 runs (spin-polarised): from 13 s (24 atoms, 64 k-points) to 3.3 min (95 atoms, 16 k-points) on 16 vCPUs (AMD EPYC), summing to 6.4 min.", "Together these used 41 vCPU-hours.", "Its runs, timed or not, include those on the perfect crystal, but not any shared ones behind its element's energy."]}}